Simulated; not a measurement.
{"formula": "Sr2Fe(CO3)F5", "space_group": "P2_1/c", "property": "refractive index and optical absorption", "method": {"name": "r²SCAN+U by independent particles, moved to HSE06's gap, without excitons, local fields, phonons or spin–orbit coupling", "program": "dft", "known_error": "We have no test on magnets, and in our tests on 54 other crystals with direct gaps over 1.2 eV, it missed the refractive index measured below the gap by 3% on average."}, "notes": ["In a magnet one shift for all transitions is crude, and those within an ion's own shell, which colour many such crystals, are missing.", "The onsets share the error of HSE06's gap. In our tests on 44 magnetic insulators of 3d metals, HSE06 missed the measured gap, mostly an edge of absorption, by 0.7 eV on average, and was usually too wide.", "Coordinates of k are in the reciprocal axes of the conventional cell.", "The remaining notes are on the crystal's structure and ground state.", "In our tests on five chlorides and bromides, the gap in r²SCAN with a U was up to 1.5 eV too narrow. We have tested no fluoride, whose gap may be several eV too narrow.", "r²SCAN+U can choose the wrong magnetic order, or give one to a crystal that really has none."], "caution": "Some of these results are doubtful; see the notes after them.", "values": {"refractive_index_at_long_wavelengths": 1.58, "electronic_permittivity": 2.48, "refractive_index_at_589_nm": 1.59, "refractive_index_at_589_nm_by_polarisation": {"along b": 1.53, "at 37° from c": 1.6, "at 53° from a": 1.64}, "birefringence_at_long_wavelengths": 0.103, "birefringence_at_589_nm": 0.114, "abbe_number": 49, "onset_of_direct_absorption_at_1_per_μm_eV": 4.31, "onset_above_band_gap_eV": 0.26, "onset_of_direct_absorption_at_10_per_μm_eV": 5.31, "direct_absorption_at_589_nm_per_μm": 0, "efficiency_of_an_ideal_solar_cell_0.5_μm_thick_by_direct_absorption_percent": 0.0}, "structure": {"cell": {"a": 5.539, "b": 8.799, "c": 13.728, "beta": 105.53}, "sites": [["Sr", "4e", 0.1913, 0.1095, 0.4028], ["Sr", "4e", 0.1923, 0.6386, 0.4147], ["Fe", "4e", 0.3143, 0.629, 0.6735], ["C", "4e", 0.3129, 0.1247, 0.6351], ["O", "4e", 0.083, 0.1213, 0.5817], ["O", "4e", 0.3555, 0.1303, 0.7323], ["O", "4e", 0.4906, 0.1225, 0.5918], ["F", "4e", 0.0245, 0.1294, 0.9313], ["F", "4e", 0.1738, 0.7122, 0.2369], ["F", "4e", 0.1743, 0.0386, 0.2284], ["F", "4e", 0.3924, 0.7174, 0.0831], ["F", "4e", 0.4152, 0.0132, 0.0837]], "relaxed_in": "r²SCAN+U (U = 2.5 eV on Fe)", "starting_structure": "a calculated one from the Materials Project"}, "ground_state": {"method": "r²SCAN+U", "program": "dft", "energy_above_hull_meV_per_atom": 0, "magnetic_order": "antiferromagnetic"}, "notes_on_the_results": {"notes": ["Every transition is moved up by 1.26 eV, which makes the least direct gap 4.04 eV, as in HSE06. That is also its band gap.", "The transition across r²SCAN+U's least direct gap, at the zone-boundary point k = (0, 0.5, 0), is forbidden or nearly so: its Kane energy 2|p|²/m is under 0.01 eV. No transition at that point up to 3.0 eV higher has a mean Kane energy of 1 eV.", "Some polarisation reaches 1 per μm at 4.28 eV, but from 4.49 to 5.03 eV none does, and only at 5.19 eV do they all. The first polarisation lies at 52° from a and the last at 35° from a, 86° apart. In between, the strongest absorption falls back to 0.00 per μm, at 4.66 eV.", "Up to 11 eV, the mean ε₂, smoothed by 0.1 eV, has peaks of 1.3 at 5.4 eV, 1.6 at 7.0 eV, 0.74 at 7.9 eV and 3.8 at 9.1 eV.", "A weaker band lies below the main absorption, and the onset at 1 per μm may be either's."]}, "run_times": {"this_property": ["HSE06 single point with band energies (48 atoms, 16 k-points, bands at 4 k-points, spin-polarised): 1.9 min on 32 vCPUs (AMD EPYC).", "r²SCAN+U single point with independent-particle optics (48 atoms, 72 k-points, 36-point k-mesh for the optics, 386 bands, k·p interpolation between the k-points, spin-polarised): 4.8 min on 16 vCPUs (AMD EPYC).", "r²SCAN+U single point with independent-particle optics (48 atoms, 72 k-points, 1 k-point for the optics, 134 empty bands, spin-polarised): 5.0 min on 16 vCPUs (AMD EPYC).", "Together these used 3.7 vCPU-hours."]}}